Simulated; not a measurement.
{"material": "amorphous Hf₅₉Ta₄₁ oxide", "family": "amorphous high-κ oxides", "design": {"base": "Hf", "second": "Ta", "second_percent": 41, "third": null, "third_percent": 0, "fourth": null, "fourth_percent": 0, "nitrogen": 0}, "nominal_atomic_percent": {"Hf": 18.41, "O": 68.8, "Ta": 12.79}, "method": "One cell of this glass, which learned potentials quenched from the melt and DFT then relaxed. One cell's values scatter about the glass's. Springs kept the hot anions from pairing. So fast a quench leaves more disorder than a real glass has, and the composition may really crystallise or unmix. VASP then calculated the cells in r²SCAN+rVV10 at one k-point, without spin. A learned potential proposes how the ions follow a strain or a field, and directions in which it slides are pinned. That can leave one cell's modulus a fifth too high. The moduli are Voigt's averages, an upper bound. Neighbours are counted within 1.32 times the cation's usual distance to its three nearest anions, and their means are over the cations. The mean bond length averages each kind of bond's median. The formation energy is from the elements' crystals and molecules, with no correction. The electrons' responses are plain r²SCAN's. The spectrum is of independent electrons on a finer mesh, with the empty bands raised by HSE06's shift. Tauc's line is fitted where α is 30,000 to 200,000 per cm, and no gap is given where it ends well below the cells' lowest transitions. The index is at 633 nm, from ε∞ in a finite field, with that spectrum's dispersion.", "check_against_measurements": {"summary": "Against measurements on dense films and bulk glasses of oxides and oxynitrides, this method's mean error, and its root-mean-square error in a change, were: density 1% low and 5% (45 cases); Young's modulus 18% low and 21% (29 cases); index 1% high and 3% (34 cases); dielectric constant κ 3% low and 37% (76 cases); Tauc gap 13% low and 23% (31 cases, and 1 with no value). Over amorphous materials of all sorts, they were 1% high and 2% for 50 bond lengths, and 1% high and 13% for 53 coordination numbers. No formation energy or thermal conductivity was compared.", "properties": {"density": {"bar": "met", "least_change_taken_as_resolved": "12%"}, "Young's modulus": {"bar": "missed, with an error in a change of 21% (23% among films), against a bar of 11% and 64% for predicting no change", "least_change_taken_as_resolved": "26%"}, "refractive index": {"bar": "missed, with an error in a change of 4.1% among films, against a bar of 3.5% and 19% for predicting no change", "least_change_taken_as_resolved": "7%"}, "dielectric constant κ": {"bar": "missed, with an error in a change of 37% (45% among films), against a bar of 15% and 90% for predicting no change", "least_change_taken_as_resolved": "57%"}, "Tauc gap": {"bar": "missed, with an error in a change of 23%, against a bar of 9% and 39% for predicting no change", "least_change_taken_as_resolved": "26%"}, "mean bond length": {"bar": "missed, with an error in a change of 2.7% among films, against a bar of 2% and 22% for predicting no change", "least_change_taken_as_resolved": "4%"}, "mean coordination number": {"bar": "missed, with an error in a change of 13% (15% among films), against a bar of 10% and 69% for predicting no change", "least_change_taken_as_resolved": "17%"}}}, "atoms_in_the_cell": {"Hf": 18, "O": 66, "Ta": 12}, "density_g_per_cm3": 8.712, "youngs_modulus_gpa": 137.147, "mean_coordination": 6.1, "mean_bond_length_angstrom": 2.05, "formation_energy_ev_per_atom": -3.436, "static_dielectric_constant": 21.935, "refractive_index": 2.119, "tauc_gap_ev": 4.789, "bulk_modulus_gpa": 111.99, "shear_modulus_gpa": 52.916, "electronic_dielectric_constant": 4.335, "hse06_gap_between_levels_at_gamma_ev": 4.745, "failures": [], "structure_from_the_learned_potential": {"cubic_cell_side_angstrom": 10.755, "positions_angstrom": {"Hf": [[1.485, 9.869, 4.396], [7.672, 1.076, 10.211], [6.047, 2.727, 4.911], [8.849, 5.025, 4.896], [4.39, 0.215, 3.046], [3.8, 0.487, 10.59], [7.668, 6.666, 2.308], [0.132, 8.22, 1.892], [10.407, 4.81, 0.085], [5.093, 3.408, 1.013], [7.924, 10.411, 2.802], [7.386, 5.782, 9.872], [1.12, 9.529, 9.829], [8.492, 3.472, 7.709], [8.245, 2.815, 2.453], [0.181, 1.676, 0.85], [4.32, 5.118, 3.721], [2.696, 3.636, 9.001]], "O": [[8.642, 7.346, 9.09], [3.92, 4.612, 7.694], [10.131, 2.485, 7.313], [8.733, 4.278, 9.538], [0.15, 5.888, 9.216], [1.706, 8.126, 0.552], [5.691, 6.689, 2.901], [7.994, 4.786, 3.034], [7.525, 10.261, 0.774], [5.663, 3.561, 3.034], [7.753, 3.413, 5.814], [7.238, 10.184, 6.471], [0.067, 0.103, 5.485], [2.246, 8.343, 5.697], [3.646, 4.691, 1.683], [1.723, 0.492, 0.11], [3.388, 9.24, 3.434], [6.91, 7.552, 0.337], [0.021, 5.344, 4.416], [2.24, 4.786, 3.931], [3.954, 3.235, 4.928], [1.195, 8.227, 8.212], [6.571, 5.234, 8.068], [4.019, 7.335, 7.714], [10.102, 9.041, 10.733], [4.202, 7.316, 0.612], [6.382, 7.42, 6.373], [2.421, 10.715, 6.418], [9.666, 3.149, 4.082], [4.726, 9.866, 7.219], [5.771, 4.888, 5.313], [5.975, 9.499, 2.979], [4.285, 1.548, 1.584], [9.298, 5.373, 6.919], [9.438, 8.161, 6.732], [7.196, 1.461, 3.629], [8.538, 9.498, 4.379], [9.777, 3.365, 1.292], [5.527, 0.502, 9.534], [6.088, 4.927, 0.282], [5.022, 0.897, 4.813], [9.578, 1.241, 10.225], [8.813, 8.352, 2.04], [0.744, 5.983, 1.427], [0.959, 3.248, 10.259], [2.692, 0.801, 4.059], [3.127, 6.856, 2.89], [4.265, 9.823, 1.135], [3.948, 2.672, 10.136], [7.423, 1.84, 8.286], [9.309, 1.033, 2.161], [3.055, 9.79, 9.18], [8.197, 6.905, 4.402], [1.442, 2.481, 5.433], [3.672, 6.222, 5.355], [0.636, 9.991, 2.542], [7.651, 9.969, 9.047], [8.799, 5.917, 0.771], [1.225, 2.527, 2.463], [0.73, 7.827, 3.834], [1.076, 6.175, 6.552], [2.625, 5.416, 9.999], [5.168, 1.864, 6.901], [6.986, 2.391, 0.846], [0.343, 10.747, 8.387], [2.367, 2.126, 7.618]], "Ta": [[4.537, 8.176, 2.266], [3.37, 1.656, 5.782], [1.758, 6.517, 4.821], [0.791, 3.446, 3.967], [2.647, 6.243, 0.867], [3.067, 8.866, 7.418], [5.13, 5.85, 6.89], [8.216, 8.76, 10.369], [0.615, 1.105, 6.974], [10.479, 6.819, 7.715], [7.872, 8.451, 5.791], [6.086, 0.314, 7.665]]}}, "structure_relaxed_by_dft": {"cubic_cell_side_angstrom": 10.707, "positions_angstrom": {"Hf": [[1.47, 9.832, 4.375], [7.633, 1.092, 10.15], [6.024, 2.681, 4.906], [8.788, 4.998, 4.859], [4.375, 0.227, 3.05], [3.783, 0.502, 10.547], [7.604, 6.628, 2.27], [0.111, 8.175, 1.874], [10.374, 4.78, 0.098], [5.078, 3.404, 1.015], [7.9, 10.343, 2.783], [7.365, 5.765, 9.826], [1.116, 9.493, 9.778], [8.418, 3.491, 7.681], [8.191, 2.798, 2.442], [0.179, 1.645, 0.87], [4.315, 5.078, 3.712], [2.665, 3.612, 8.967]], "O": [[8.615, 7.312, 9.023], [3.895, 4.577, 7.659], [10.073, 2.507, 7.301], [8.698, 4.247, 9.524], [0.15, 5.844, 9.173], [1.687, 8.081, 0.541], [5.643, 6.639, 2.901], [7.956, 4.767, 2.988], [7.476, 10.23, 0.747], [5.662, 3.523, 3.021], [7.729, 3.377, 5.771], [7.212, 10.136, 6.403], [0.045, 0.126, 5.437], [2.244, 8.289, 5.664], [3.637, 4.676, 1.692], [1.718, 0.489, 0.101], [3.371, 9.204, 3.452], [6.859, 7.531, 0.308], [0.009, 5.331, 4.373], [2.237, 4.755, 3.934], [3.946, 3.211, 4.895], [1.19, 8.183, 8.169], [6.56, 5.16, 8.038], [4.019, 7.295, 7.697], [10.053, 9.019, 10.688], [4.182, 7.288, 0.618], [6.371, 7.371, 6.359], [2.388, 10.651, 6.368], [9.614, 3.134, 4.06], [4.705, 9.822, 7.17], [5.776, 4.846, 5.288], [5.963, 9.432, 2.982], [4.282, 1.552, 1.58], [9.249, 5.354, 6.869], [9.427, 8.149, 6.684], [7.131, 1.418, 3.593], [8.569, 9.451, 4.351], [9.72, 3.344, 1.292], [5.499, 0.489, 9.488], [6.134, 4.951, 0.394], [5.0, 0.851, 4.836], [9.54, 1.236, 10.18], [8.74, 8.34, 2.013], [0.739, 5.953, 1.457], [0.964, 3.216, 10.228], [2.679, 0.817, 4.03], [3.079, 6.832, 2.896], [4.233, 9.794, 1.159], [3.952, 2.669, 10.085], [7.381, 1.839, 8.235], [9.269, 1.016, 2.155], [3.051, 9.751, 9.141], [8.14, 6.876, 4.355], [1.438, 2.474, 5.434], [3.684, 6.189, 5.335], [0.639, 9.959, 2.502], [7.612, 9.938, 8.962], [8.804, 5.95, 0.753], [1.235, 2.536, 2.439], [0.697, 7.812, 3.82], [1.085, 6.121, 6.524], [2.605, 5.389, 9.956], [5.129, 1.881, 6.89], [6.954, 2.399, 0.819], [0.31, 10.688, 8.346], [2.346, 2.075, 7.616]], "Ta": [[4.507, 8.146, 2.279], [3.353, 1.651, 5.783], [1.741, 6.494, 4.787], [0.789, 3.436, 3.953], [2.628, 6.221, 0.875], [3.056, 8.829, 7.384], [5.1, 5.821, 6.847], [8.172, 8.736, 10.309], [0.584, 1.115, 6.942], [10.432, 6.792, 7.68], [7.858, 8.409, 5.742], [6.08, 0.307, 7.624]]}}, "run_times": ["melt and quench on the learned potential PET-MAD-S 1.6, 6 runs (96 to 103 atoms): 3,881 to 7,581 s each on 4 vCPUs (AMD EPYC, Intel Xeon).", "r²SCAN+rVV10 relaxation in VASP, 6 runs (96 to 103 atoms): 261 to 752 s each on 16 vCPUs (AMD EPYC, Intel Xeon).", "r²SCAN response to a field in VASP, 4 runs (96 to 103 atoms): 827 to 2,095 s each on 16 vCPUs (AMD EPYC, Intel Xeon).", "r²SCAN+rVV10 force constants in VASP, 4 runs (96 to 103 atoms): 476 to 887 s each on 16 vCPUs (AMD EPYC, Intel Xeon).", "r²SCAN+rVV10 elastic constants in VASP, 6 runs (96 to 103 atoms): 1,037 to 1,382 s each on 16 vCPUs (AMD EPYC, Intel Xeon).", "HSE06 levels in VASP, 4 runs (96 to 103 atoms): 204 to 336 s each on 16 vCPUs (AMD EPYC, Intel Xeon).", "r²SCAN optical spectrum in VASP, 4 runs (96 to 103 atoms): 518 to 847 s each on 16 vCPUs (AMD EPYC, Intel Xeon)."]}